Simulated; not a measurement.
{"fragment": "CH3CH2C", "formula": "C3H5", "face": "HfSi(210)", "about": "Part of a network of reactions for the thermal atomic layer deposition of HfSi on itself. The slab was cut from the crystal at rev-vdW-DF2's lattice (a = 6.878, b = 3.778, c = 5.234 Å), and is 6.0 Å thick, with its lowest 42% of atoms held and Si outermost. In rev-vdW-DF2 it had the lowest surface energy of 39 endings of 9 low-index faces that aren't polar, each in its smallest cell, at chemical potentials midway between those of the film's equilibria with its two neighbouring solids. In rev-vdW-DF2's tests of this slab with Cl, CO and an adatom, a finer k-mesh than the energies' moved an energy of adsorption by up to 0.004 eV (0.2%), a wider cell (where the site was the same) by 0.009 eV (0.5%), and more held layers by 0.07 eV (4.1%), where the percentages are of those energies' mean size.", "method": "Plane-wave PAW DFT. rev-vdW-DF2 made the structures and vibrations, from starts that learned potentials proposed, and r²SCAN+rVV10, optB88-vdW and RPBE are single points on those structures. optB88-vdW is close kin to rev-vdW-DF2, so their agreement shows little, and RPBE has no dispersion, so it binds large fragments too weakly. A star marks what is adsorbed. Each fragment is alone in its cell on a clean face, where a film that grows is crowded and rough. Energies are electronic, with no zero-point energy unless they say so. The slab is Hf24Si24, with its lowest 20 atoms held, in a cell of 1.07 nm² by 22.5 Å, with a dipole correction. Its k-mesh is 2×2 shifted for structures and 3×3 for energies, which are extrapolated from a Gaussian smearing of 0.2 eV. Each energy had a search for lower electronic states. rev-vdW-DF2's also tested for a magnet, and the other methods have spin only where it found one. Free molecules and solids were relaxed in rev-vdW-DF2 too, in cells and meshes of their own, and each method has one cutoff for them and the slab. Atoms count as bonded within 1.22 times the sum of their covalent radii plus 0.1 Å, and hollows of different stacking aren't told apart. Wavenumbers are with the slab held still, so by the reduced mass the stretch of a bond to one of its atoms is too low, by up to about half where that atom is much the lighter.", "search": "The learned potential PET-MAD relaxed 112 starts, which were made by docking it at random sites. It then tried 64 changes to the lowest. Another learned potential relaxed 144 more starts. DFT relaxed 5 of the proposed structures.", "known_errors": ["Against 9 binding energies of H, O and small molecules on Ru, Rh and Ir, derived from measurements, the mean absolute error was 0.33 eV (29% of the mean size) in rev-vdW-DF2, 0.49 (43%) in r²SCAN+rVV10, 0.33 (29%) in optB88-vdW and 0.29 (25%) in RPBE. In rev-vdW-DF2, all of them were too strong. RPBE's error is mostly that of NH₃ and two alkanes, which it binds too weakly or not at all. In rev-vdW-DF2, 7 differences between them of over 0.2 eV (0.61 on average) were 25% off, and 100% had the right sign. So rev-vdW-DF2 missed our pass mark (0.2 eV and 25%, with differences under 50% off and 85% right in sign). Trends between faces are barely tested. No measured case had a halogen, a precursor or a large ligand, or was on Mo or a compound.", "A random 75 early fragments were searched again, about three times as hard and from another seed. In rev-vdW-DF2 that found a state over 0.1 eV lower (3% of a mean formation energy) in 6 of them, by at most 0.8 eV. The larger ones among them had had about 50 to 65 starts on PET-MAD, where later ones have 112."], "formation_energy_eV": {"reaction": "3 CH4(g) → CH3CH2C* + 3.5 H2(g)", "rev-vdW-DF2": 2.14, "r²SCAN+rVV10": 2.41, "optB88-vdW": 2.12, "RPBE": 3.18, "range": "1.06 eV, 43% of their mean size (0.29 eV without RPBE)", "signs": "agree"}, "in_rev-vdW-DF2": {"bonded": "C to 2 Hf and 1 Si; C to 1 Hf; H to 1 Hf", "bonds_to_the_slab_Å": {"C1–Si(s)": [1.88], "C1–Hf(s)": [2.14, 2.33], "C2–Hf(s)": [2.78], "H3–Hf(s)": [2.3]}, "own_bonds_Å": {"C1–C2": 1.5, "C2–H3": 1.15, "C2–H4": 1.1, "C2–C5": 1.53, "C5–H6": 1.1, "C5–H7": 1.1, "C5–H8": 1.1}, "bader_charge_e": -1.48, "bader_charges_e": {"C1": -1.47, "C2": 0.02, "H3": -0.06, "H4": 0.01, "C5": 0.03, "H6": -0.01, "H7": -0.0, "H8": 0.0}, "work_function_eV": {"clean": 4.4, "with_it": 4.18}, "d_band_centre_of_the_bonded_atoms_when_clean_eV": 1.42, "largest_move_of_a_slab_atom_Å": 0.16, "wavenumbers_cm-1": "72 98 157 230 258 375 405 545 729 919 1033 1042 1106 1220 1281 1350 1412 1434 1443 2455 2910 2933 3002 3009", "poses_and_their_eV_above_it_on_the_structures_mesh": [["C to 2 Hf and 1 Si; C to 1 Hf; H to 1 Hf", 0.0], ["C to 2 Hf and 1 Si; C to 1 Hf; H to 1 Hf", 0.02]], "structure_Å": "C1 0.00 0.00 0.85; C2 0.74 -0.71 1.94; H3 1.55 -1.40 1.50; H4 1.35 -0.01 2.53; C5 -0.13 -1.59 2.84; H6 0.49 -2.15 3.56; H7 -0.71 -2.30 2.25; H8 -0.83 -0.96 3.41; Hf(s) 1.20 -1.18 -0.76; Hf(s) -1.75 0.16 -0.37; Si(s) 0.57 1.60 0.05"}, "run_times": ["a search for a fragment's poses with the learned potential PET-MAD (56 atoms): 327 s on 16 vCPUs (Intel Xeon).", "relaxations with a learned potential, and not DFT (56 atoms): 29 s on one shared H100.", "rev-vdW-DF2 relaxation of a slab, 6 runs (48 to 56 atoms): 69 to 270 s each on 16 vCPUs (AMD EPYC, Intel Xeon).", "rev-vdW-DF2 single point on a slab, with a search for lower electronic states, 3 runs (48 to 56 atoms): 25 to 248 s each on 16 vCPUs (Intel Xeon).", "r²SCAN+rVV10 single point on a slab, with a search for lower electronic states, 2 runs (48 to 56 atoms): 90 to 152 s each on 16 vCPUs (AMD EPYC, Intel Xeon).", "optB88-vdW single point on a slab, with a search for lower electronic states, 2 runs (48 to 56 atoms): 43 to 50 s each on 16 vCPUs (AMD EPYC).", "RPBE single point on a slab, with a search for lower electronic states, 2 runs (48 to 56 atoms): 24 to 47 s each on 16 vCPUs (AMD EPYC).", "rev-vdW-DF2 force constants of an adsorbate by finite differences in the DFT code, 2 runs (56 atoms): 495 to 756 s each on 16 vCPUs (Intel Xeon)."]}